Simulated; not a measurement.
{"formula": "KUSiO5(OH)", "space_group": "P2_1", "property": "orbital make-up of the electronic states", "method": {"name": "r²SCAN, with Löwdin's projections of the states", "program": "our DFT code", "known_error": "In our tests on 61 crystals, our DFT code and VASP agreed within 0.05 eV on a centre and 1 point on a share nine times in ten, but another choice of orbitals often changes a share by 10 to 60% of itself, and typically moves a centre by 0.1 eV, or by 0.3 for an early metal's d and 0.7 for a metal's p."}, "notes": ["Our DFT code projects the states on free atoms' orbitals, made orthogonal by Löwdin's method, and our own script averages over energy, so counts and shares are approximate.", "A shell's centre is the mean energy of the middle 80% of its filled states, over all its element's atoms, and its marks are the means around their 10% and 90% points. Its count includes its share of the bonds, so a formally empty shell has one too.", "What a shell has below the lowest energy that is counted, as in the 2s bands of N, O and F, is left out, so its count can be short.", "Energies are from the valence-band top, and states are counted down to −12 eV, or −17 for K 3p. A shell may have gaps between its marks, so its centre is a mean and needn't be a level. Weight in a distant band can pull a mark far out, and the centre too.", "In reality the 5f states of U are much changed by spin–orbit coupling and by correlation, which are left out, so their figures are only a rough guide.", "The shares of the highest filled and the lowest empty state are means over any states that are degenerate with them. Those within 0.3 eV can differ, since a flatter band nearby can outweigh that state.", "The rest of the states lies in shells that aren't named, such as most elements' outer s, or in no orbital, as between the atoms. Most metals' empty p shells aren't projected on, so their neighbours' counts and shares take in part of that weight.", "The d shell of U is wide enough to take in part of the neighbours' states, so its weight in the filled states can be too high.", "The remaining notes are on the crystal's structure and ground state.", "Where empty 5f levels set the gap, that in r²SCAN can be far narrower than a hybrid functional's, and we haven't tested it against measurement.", "With spin–orbit coupling a gap in r²SCAN is usually too narrow, so it needn't be nearer the real one than the gap without."], "structure": {"cell": {"a": 6.609, "b": 7.063, "c": 6.604, "beta": 104.58}, "sites": [["K", "2a", 0.2231, 0, 0.0626], ["U", "2a", 0.1409, 0.6579, 0.5285], ["H", "2a", 0.382, 0.6206, 0.1303], ["Si", "2a", 0.3557, 0.1608, 0.5769], ["O", "2a", 0.1076, 0.6588, 0.2457], ["O", "2a", 0.1578, 0.6611, 0.8074], ["O", "2a", 0.1918, 0.9833, 0.5296], ["O", "2a", 0.1892, 0.3345, 0.5325], ["O", "2a", 0.4767, 0.1687, 0.8278], ["O", "2a", 0.4868, 0.6564, 0.5726]], "relaxed_in": "r²SCAN", "starting_structure": "a calculated one from the Alexandria database"}, "values": {"filled_shells": {"K 3p": {"electrons_per_atom": 6.0, "centre_eV": -11.31, "lower_mark_eV": -11.5, "upper_mark_eV": -11.2}, "U 6d": {"electrons_per_atom": 1.7, "centre_eV": -3.2, "lower_mark_eV": -4.8, "upper_mark_eV": -2.0}, "U 5f": {"electrons_per_atom": 2.5, "centre_eV": -1.68, "lower_mark_eV": -3.4, "upper_mark_eV": -0.3}, "H 1s": {"electrons_per_atom": 0.3, "centre_eV": -6.8, "lower_mark_eV": -7.4, "upper_mark_eV": -4.0}, "Si 3p": {"electrons_per_atom": 0.9, "centre_eV": -3.96, "lower_mark_eV": -6.3, "upper_mark_eV": -1.8}, "O 2p": {"electrons_per_atom": 4.8, "centre_eV": -2.35, "lower_mark_eV": -5.2, "upper_mark_eV": -0.6}}, "shares_within_0.3_eV_of_the_valence_band_top_percent": {"O 2p": 73, "U 5f": 19, "the rest": 8}, "shares_within_0.3_eV_of_the_conduction_band_bottom_percent": {"U 5f": 96, "O 2p": 3, "the rest": 1}, "shares_of_the_highest_filled_state_percent": {"O 2p": 60, "U 5f": 29, "Si 3p": 1, "the rest": 10}, "shares_of_the_lowest_empty_state_percent": {"U 5f": 99, "O 2p": 1}}, "ground_state": {"method": "r²SCAN", "program": "our DFT code", "energy_above_hull_meV_per_atom": 0, "magnetic_order": "none"}, "notes_on_the_results": {"notes": ["The highest energy at which K 3p holds most of the states is −11.10 eV, and the next band begins 3.60 eV above that."]}, "run_times": {"this_property": ["Our DFT code, r²SCAN single point with density of states (20 atoms, 4×4×4 k-mesh, 648-point k-mesh for the density of states): 1.7 min on 16 vCPUs (Intel Xeon)."]}}